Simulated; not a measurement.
{"formula": "La2PdAl2", "space_group": "C2/m", "property": "orbital make-up of the electronic states", "method": {"name": "r²SCAN, with Löwdin's projections of the states", "program": "our DFT code", "known_error": "In our tests on 61 crystals, our DFT code and VASP agreed within 0.05 eV on a centre and 1 point on a share nine times in ten, but another choice of orbitals often changes a share by 10 to 60% of itself, and typically moves a centre by 0.1 eV, or by 0.3 for an early metal's d and 0.7 for a metal's p."}, "notes": ["Our DFT code projects the states on free atoms' orbitals, made orthogonal by Löwdin's method, and our own script averages over energy, so counts and shares are approximate.", "A shell's centre is the mean energy of the middle 80% of its filled states, over all its element's atoms, and its marks are the means around their 10% and 90% points. Its count includes its share of the bonds, so a formally empty shell has one too.", "Energies are from the Fermi level, and states are counted down to −12 eV, or −17 for La 5d and Al 3p. A shell may have gaps between its marks, so its centre is a mean and needn't be a level. Weight in a distant band can pull a mark far out, and the centre too.", "Densities of states are of both spins, and are converged to about 5%, except beside narrow peaks and in dips. Those at the Fermi level are averaged over about 0.1 eV, so beside a steep edge they take in its tail.", "The rest of the states lies in shells that aren't named, such as most elements' outer s, or in no orbital, as between the atoms. Most metals' empty p shells aren't projected on, so their neighbours' counts and shares take in part of that weight.", "The d shell of La is wide enough to take in part of the neighbours' states, so its weight in the filled states and at the Fermi level can be too high.", "The f shell of La is empty in the free atom, so its count is mixed in from other states, and its weight in the filled states and at the Fermi level depends much on the projection."], "structure": {"cell": {"a": 10.874, "b": 4.74, "c": 10.307, "beta": 114.27}, "sites": [["La", "4i", 0.0799, 0, 0.3799], ["La", "4i", 0.3314, 0, 0.8091], ["Pd", "4i", 0.3514, 0, 0.125], ["Al", "4i", 0.0995, 0, 0.9538], ["Al", "4i", 0.3821, 0, 0.3855]], "relaxed_in": "r²SCAN", "starting_structure": "a calculated one from the Alexandria database"}, "values": {"filled_shells": {"La 5d": {"electrons_per_atom": 2.3, "centre_eV": -1.68, "lower_mark_eV": -5.0, "upper_mark_eV": -0.2}, "La 4f": {"electrons_per_atom": 0.1, "centre_eV": -1.26, "lower_mark_eV": -4.0, "upper_mark_eV": -0.1}, "Pd 4d": {"electrons_per_atom": 9.3, "centre_eV": -3.41, "lower_mark_eV": -4.4, "upper_mark_eV": -2.3}, "Al 3p": {"electrons_per_atom": 2.1, "centre_eV": -1.95, "lower_mark_eV": -4.8, "upper_mark_eV": -0.3}}, "states_at_the_fermi_level_per_eV_per_atom": 0.73, "mean_states_per_eV_per_atom_in_ranges_from_the_fermi_level": {"−1.5 to 0 eV": 0.78, "−0.3 to 0 eV": 0.85, "0 to 0.3 eV": 0.64, "0 to 1.5 eV": 0.72}, "shares_at_the_fermi_level_percent": {"La 5d": 47, "Al 3p": 32, "Pd 4d": 7, "La 4f": 5, "the rest": 8}, "states_at_the_fermi_level_per_eV_per_atom_of_its_element": {"La 5d": 0.87, "La 4f": 0.097, "Pd 4d": 0.27, "Al 3p": 0.58}}, "ground_state": {"method": "r²SCAN", "program": "our DFT code", "energy_above_hull_meV_per_atom": 68, "magnetic_order": "none"}, "notes_on_the_results": {"notes": ["Within 1.5 eV of the Fermi level the density of states, per eV and atom and averaged over about 0.1 eV, is highest (0.95) at the upper end of that range. Within 1.5 eV of the Fermi level it is lowest (0.59) at +0.35 eV."]}, "run_times": {"this_property": ["Our DFT code, r²SCAN single point with density of states (10 atoms, 9×9×9 k-mesh, 16×16×16 k-mesh for the density of states): 89 s on 16 vCPUs (AMD EPYC)."]}}